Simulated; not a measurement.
{"formula": "Cs3VF6", "space_group": "P2_1/c", "property": "band gap", "method": {"name": "HSE06, without phonons or spin–orbit coupling", "program": "dft", "known_error": "In our tests on 44 magnetic insulators of 3d metals, HSE06 missed the measured gap, mostly an edge of absorption, by 0.7 eV on average, and was usually too wide."}, "notes": ["Excitations within a partly filled d shell can absorb light far below this gap.", "The remaining notes are on the crystal's structure and ground state.", "r²SCAN+U can choose the wrong magnetic order, or give one to a crystal that really has none."], "caution": "The crystal's structure or ground state is in some doubt; see the notes after the results.", "structure": {"cell": {"a": 6.789, "b": 6.606, "c": 11.457, "beta": 124.44}, "sites": [["Cs", "2a", 0, 0, 0], ["Cs", "4e", 0.2609, 0.017, 0.7547], ["V", "2d", 0.5, 0, 0.5], ["F", "4e", 0.2331, 0.0075, 0.3007], ["F", "4e", 0.325, 0.6913, 0.0391], ["F", "4e", 0.359, 0.225, 0.5393]], "relaxed_in": "r²SCAN+U (U = 1 eV on V)", "starting_structure": "a calculated one from the Alexandria database"}, "values": {"band_gap_eV": 3.73, "gap_type": "direct", "valence_top_at": "Γ", "conduction_bottom_at": "Γ", "least_direct_gap_eV": 3.73, "sizes_of_the_largest_moments_within_atomic_spheres_μB": {"V": 1.55}}, "ground_state": {"method": "r²SCAN+U", "program": "dft", "energy_above_hull_meV_per_atom": 0, "band_gap_eV": 1.88, "magnetic_order": "ferromagnetic", "kind_of_order_is_decided_in_this_method": false}, "notes_on_the_results": {"notes": ["Both edges belong to the majority spin.", "The remaining notes are on the crystal's structure and ground state.", "The magnetic order is undecided, since the lowest states are too close to rank with confidence."]}, "run_times": {"this_property": ["HSE06 single point with band energies (20 atoms, 18 k-points, bands at 7 k-points, spin-polarised): 66 s on 16 vCPUs (Intel Xeon)."]}}